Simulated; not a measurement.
{"formula": "Ba2InBiSb", "space_group": "P2_1/m", "property": "Mössbauer parameters", "of": {"nucleus": "121Sb"}, "method": {"name": "r²SCAN+rVV10", "program": "dft", "known_error": "In our tests its isomer shifts missed 16 measured ones by 0.5 mm/s on average, and its quadrupole couplings missed 83 measured ones of various elements, three of them Sb's, by 10% in the median."}, "notes": ["The parameters are for atoms at rest. Velocities are for the γ ray of 37.13 keV. The coupling is eQVzz, for the ground level's tabulated quadrupole moment Q of −543 mb (Stone, IAEA, INDC(NDS)-0833, 2021).", "The isomer shift is against InSb, from the density at the nucleus by a straight line that is fitted to the measured shifts of 16 sites. In our tests that line put InSb itself at +0.47 mm/s, and not at zero. How well it ranks similar crystals hasn't been tested.", "Spin–orbit coupling is left out, which can move the gradients at and beside In, Bi and Sb. In our tests it moved some heavy elements' by next to nothing, and Bi's in Bi₂Se₃ by over half."], "values": {"sites": {"Sb": {"isomer_shift_mm_per_s": 0.84, "quadrupole_coupling_mm_per_s": -8.8, "Vzz_1e21_V_per_m2": 20.1, "asymmetry": 0.04, "Vzz_axis": "towards a neighbouring In"}}}, "structure": {"cell": {"a": 8.372, "b": 5.538, "c": 8.452, "beta": 91.54}, "sites": [["Ba", "2e", 0.0104, 0.25, 0.2546], ["Ba", "2e", 0.518, 0.25, 0.3116], ["In", "2e", 0.3308, 0.25, 0.9373], ["Bi", "2e", 0.7174, 0.25, 0.9154], ["Sb", "2e", 0.227, 0.25, 0.6116]], "relaxed_in": "r²SCAN+rVV10", "starting_structure": "a calculated one from the Alexandria database"}, "ground_state": {"method": "r²SCAN+rVV10", "program": "dft", "energy_above_hull_meV_per_atom": 55, "magnetic_order": "none"}, "notes_on_the_results": {"notes": ["By Löwdin's projections, Sb's valence shell holds 1.52 s and 3.90 p electrons, of which the p orbital along the axis of Vzz holds 1.13 electrons, and the two across it 1.38 each on average. These counts move charge from anions to cations, so they compare only between sites with like neighbours, and to about 0.03 electron. In our tests such counts followed large changes of a gradient, but not always those of about 10%. In a few test crystals an s electron was worth about −19 mm/s of shift, and a p electron +1."]}, "run_times": {"this_property": ["r²SCAN+rVV10 single point with electric field gradients, 2 runs (10 atoms): 32 s (480 k-points) and 50 s (980 k-points) on 16 vCPUs (AMD EPYC).", "r²SCAN+rVV10 single point (10 atoms, 216 k-points): 22 s on 16 vCPUs (AMD EPYC).", "Together these used 28 vCPU-minutes."]}}